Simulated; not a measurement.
{"formula": "Ti3Ge", "space_group": "I-4", "property": "surface energy and work function", "of": {"face": "(1 0 1)", "terminations": ["Ti, with Ti at 0.57 Å and Ge at 0.69 Å beneath it as cut", "Ti, with Ge at 0.52 Å beneath it as cut"]}, "method": {"name": "r²SCAN on a slab", "program": "dft", "known_error": "In our r²SCAN tests on four faces of Fe and Ni, work functions were 0.25 to 1.0 eV too low, and Fe's mean surface energy matched measurement; other magnets' are untested."}, "notes": ["The surface stress is rough: in our test on one face of a metal, it went from 0.8 to 1.9 N/m with the mesh and the thickness.", "The moments are sizes, for each element's outermost atoms, however deep those lie. Each is within a sphere whose radius is about 0.4 of its atom's shortest bond, so a change in that bond at the face changes the value by that alone.", "The cut parts a slightly buckled plane of atoms, and a face that ends in the whole plane can have very different values.", "The cut breaks 29.2 Ti–Ti (2.80 to 3.28 Å) and 17.1 Ti–Ge (2.58 to 2.75 Å) bonds per nm², for the two new faces together.", "The slab's two sides differ, so its energy and stress are their means, and any pair of numbers is in the order of the terminations.", "The slab is bare and stoichiometric. A learned potential (PET-OMat) chose its cut and starting positions, from which r²SCAN relaxed it, with its middle held. A reconstruction may have been missed, and no other thickness was tried.", "The remaining notes are on the crystal's structure and ground state.", "A real form can lie above another if it is made at high pressure or temperature. DFT can also misrank two forms, as r²SCAN puts rutile above anatase, and hcp Co above bcc."], "caution": "Some of these results are doubtful; see the notes after them.", "structure": {"cell": {"a": 10.205, "c": 5.143}, "sites": [["Ti", "8g", 0.0281, 0.1449, 0.2313], ["Ti", "8g", 0.0834, 0.6073, 0.0358], ["Ti", "8g", 0.1842, 0.7172, 0.4933], ["Ge", "8g", 0.037, 0.2081, 0.7264]], "relaxed_in": "r²SCAN", "starting_structure": "a calculated one from the Materials Project", "slab": {"atoms": 48, "thickness_A": 13.8, "surface_cell": {"a": 7.66, "b": 7.66, "gamma": 83.5}}}, "values": {"mean_surface_energy_J_per_m2": 1.89, "work_function_eV": [3.66, 3.79], "mean_tensile_surface_stress_averaged_over_directions_N_per_m": 0.7, "outer_atoms_move_out_from_slab_middle_A": [{"Ti": -0.24}, {"Ti": -0.28}], "moment_within_spheres_of_topmost_atoms_μB": [{"Ti": 0.97}, {"Ti": 0.66}], "their_moment_within_spheres_in_the_crystal_μB": [{"Ti": 0.2}, {"Ti": 0.39}]}, "ground_state": {"method": "r²SCAN", "program": "dft", "energy_above_hull_meV_per_atom": 16, "magnetic_order": "antiferromagnetic", "kind_of_order_is_decided_in_this_method": false}, "notes_on_the_results": {"notes": ["The slab was started in the crystal's magnetic order, and no other was tried, but the spins of some Ti atoms near a face turned over.", "Another cut of this face gives 1.89 J/m², as the mean of its two sides.", "The remaining notes are on the crystal's structure and ground state.", "Another structure of this formula, one built by analogy in space group P4_2/n, lies 10 meV per atom below the crystal.", "The magnetic order is undecided, since the lowest states are too close to rank with confidence. DFT often gives a metal weak moments that the real one lacks, so this one's may not be real."]}, "run_times": {"this_property": ["The learned potential PET-OMat, first guess at the structure, which DFT may not use (16 atoms): 11 s on 4 vCPUs (AMD EPYC).", "The learned potential PET-OMat, screening and relaxations of candidate slabs, 3 runs (at most 96 atoms): from 75 s (1 face) to 5.4 min (15 faces) on 16 vCPUs (AMD EPYC), summing to 9.2 min.", "r²SCAN relaxation in a fixed cell, 5 runs (spin-polarised, cell with vacuum): from 25 min (32 atoms, 64 k-points, 5 steps) to 1.7 h (48 atoms, 25 k-points, 13 steps) on 16 vCPUs (AMD EPYC), summing to 4.5 h.", "r²SCAN single point, 6 runs (spin-polarised): from 8.8 min (16 atoms, 858 k-points) to 36 min (16 atoms, 1,089 k-points) on 16 vCPUs (AMD EPYC), summing to 93 min.", "r²SCAN single point, 2 runs (48 atoms, 64 k-points, spin-polarised, cell with vacuum): 25 to 26 min each on 32 vCPUs (AMD EPYC).", "Together these used 127 vCPU-hours.", "These runs were for 5 cuts of its faces together."]}}